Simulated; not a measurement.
{"formula": "HfVRh4Zn2", "space_group": "P4/mmm", "property": "magnetic ground state among collinear orders", "method": {"name": "r²SCAN", "program": "dft", "known_error": "On metals of V to Ni other than oxides and halides in our tests, it told rightly whether a magnet has a net moment or is an antiferromagnet in 82 of 96, made strong magnets' net moments 14% too large on average, and gave moments to 13 of 22 that have no magnetic order. Its competing phases and elements may have used any of our builds. Put on one zero, their energies agreed within 0.13 meV per atom in nine of ten, but about one magnetic run in fifty ended in another state."}, "notes": ["The moments are spins alone, and a site's is that within a sphere whose radius is about 0.4 of its atom's shortest bond.", "The values with spin–orbit coupling rest on a further run, with no atom moved and the spins started along c. All the others leave it out.", "The polarisation is averaged over about 0.1 eV.", "Moments that are too large can reverse the polarisation's sign, as they do in iron.", "In our tests r²SCAN made most magnetic metals' net moments too large, a few by over half. A weak moment can be several times too large, and even a large one may not be real."], "caution": "Some of these results are doubtful; see the notes after them.", "values": {"magnetic_order": "ferromagnetic", "kind_of_order_is_decided_in_this_method": false, "net_moment_μB_per_formula_unit": 0.88, "magnetisation_T": 0.09, "site_moments_μB": {"V": 0.59, "Rh": 0.08}, "spin_polarisation_at_fermi_level_percent": 53, "with_spin_orbit": {"sizes_of_spin_moments_μB": {"V": 0.53}, "net_spin_moment_μB_per_formula_unit": 0.76}, "without_it_on_the_same_k_points": {"sizes_of_spin_moments_μB": {"V": 0.54}, "net_spin_moment_μB_per_formula_unit": 0.77}, "list_of_orders": [{"order": "parallel spins", "energy_meV_per_magnetic_atom": 0}, {"order": "spins opposed in half of the V–V pairs at 4.29 Å and all at 6.19 Å", "energy_meV_per_magnetic_atom": 6.2}, {"order": "spins opposed in none of the V–V pairs at 4.29 Å and all at 6.19 Å", "energy_meV_per_magnetic_atom": 8.6}, {"order": "spins opposed in 1/4 of the V–V pairs at 4.29 Å and half at 6.19 Å", "energy_meV_per_magnetic_atom": 15.7}, {"order": "spins opposed in all of the V–V pairs at 4.29 Å and all at 6.19 Å (0.4 μB on V)", "energy_meV_per_magnetic_atom": 18.8}]}, "structure": {"cell": {"a": 4.291, "c": 6.19}, "sites": [["Hf", "1a", 0, 0, 0], ["V", "1d", 0.5, 0.5, 0.5], ["Rh", "4i", 0, 0.5, 0.2645], ["Zn", "1b", 0, 0, 0.5], ["Zn", "1c", 0.5, 0.5, 0]], "relaxed_in": "r²SCAN", "starting_structure": "a calculated one from the Open Quantum Materials Database"}, "ground_state": {"method": "r²SCAN", "program": "dft", "energy_above_hull_meV_per_atom": 16}, "notes_on_the_results": {"notes": ["By their coarse meshes of k-points, the list's energies can be several meV off.", "The magnetic order is undecided, since the lowest states are too close to rank with confidence. One of them has opposed spins and no net moment, and the values are for another.", "This is the lowest state found from eight collinear starts. The list's distances and energies, per V, are from rougher runs with fewer k-points, on the structure relaxed from parallel spins. With the two compared states relaxed and with the full k-points, the best other state lies 3.3 meV per V higher. The list leaves out further states, from +24 up."]}}